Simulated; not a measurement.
{"formula": "Fe2Pd5Au2", "space_group": "C2/m", "property": "electric field gradients and quadrupole couplings", "method": {"name": "r²SCAN", "program": "our DFT code", "known_error": "These runs use our DFT code's usual PAW data, as the ground state did."}, "notes": ["The gradients are for atoms at rest. Vzz is the tensor's principal value of largest size. A coupling is the size of eQVzz/h, for the isotope's tabulated quadrupole moment Q (Stone, IAEA, INDC(NDS)-0833, 2021). A site's number counts its element's sites in the structure's order.", "Spin–orbit coupling is left out, which can move the gradients at and beside Au. In our tests it moved some heavy elements' by next to nothing, and Bi's in Bi₂Se₃ by over half.", "The gradients are those of the magnetic state, whose order, uneven filling of the orbitals or slight distortion can give a site a gradient or an asymmetry that the structure's symmetry forbids. Where it makes a site's atoms differ, the largest is given. An NQR line leaves out the hyperfine field of that order, which would split it.", "The remaining notes are on the crystal's structure and ground state.", "r²SCAN puts the magnetic metals Cr, Fe and Co too low in energy beside many of their compounds, so one that has been made can seem unstable, most of all where that element is among its competing phases.", "r²SCAN can give a metal moments that are too large, or that the real one lacks, and can choose the wrong order."], "caution": "Some of these results are doubtful; see the notes after them.", "values": {"sites": {"Fe": {"Vzz_1e21_V_per_m2": 0.81, "asymmetry": 0.43}, "Pd1": {"Vzz_1e21_V_per_m2": 3.44, "asymmetry": 0.27, "isotope": "105Pd", "quadrupole_coupling_size_MHz": 54.9, "highest_NQR_line_MHz": 16.2}, "Pd2": {"Vzz_1e21_V_per_m2": -2.83, "asymmetry": 0.12, "isotope": "105Pd", "quadrupole_coupling_size_MHz": 45.2, "highest_NQR_line_MHz": 13.5}, "Pd3": {"Vzz_1e21_V_per_m2": 2.03, "asymmetry": 0.81, "isotope": "105Pd", "quadrupole_coupling_size_MHz": 32.3, "highest_NQR_line_MHz": 8.82}, "Au": {"Vzz_1e21_V_per_m2": 8.07, "asymmetry": 0.15, "Vzz_axis": "along b", "isotope": "197Au", "quadrupole_coupling_size_MHz": 107, "highest_NQR_line_MHz": 53.6}}}, "structure": {"cell": {"a": 11.939, "b": 3.82, "c": 6.249, "beta": 108.32}, "sites": [["Fe", "4i", 0.1242, 0, 0.6831], ["Pd", "2a", 0, 0, 0], ["Pd", "4i", 0.2255, 0, 0.3343], ["Pd", "4i", 0.3344, 0, 0.0063], ["Au", "4i", 0.4461, 0, 0.6617]], "relaxed_in": "r²SCAN", "starting_structure": "a calculated one from the Alexandria database"}, "ground_state": {"method": "r²SCAN", "program": "our DFT code", "energy_above_hull_meV_per_atom": 44, "magnetic_order": "ferromagnetic"}, "notes_on_the_results": {"notes": ["By Löwdin's projections in our DFT code, Au's d orbitals hold 9.70 electrons, and dxy + dx²−y² − (dxz + dyz)/2 − dz² is 0.00, with z along the axis of Vzz. These counts move charge from anions to cations, so they compare only between sites with like neighbours, and to about 0.03 electron. A positive imbalance makes Vzz more positive, but uneven p orbitals, which aren't counted, often outweigh it.", "The gradient at Pd1, Pd2 and Pd3 is what is left of large parts that cancel. In our repeats of gradients over 0.3 × 10²¹ V/m² that passed our other checks, our DFT code's and VASP's sizes differed by over a quarter at 3 of 36 sites of Pd.", "The gradient at Au is less sure than the known error says. Those of linear gold(I) were 11 to 38% too small, and those of square-planar gold(III) up to 1.9 mm/s off, most of all where the measured one is near zero.", "At Fe, Pd1, Pd2 and Pd3, a coarser mesh of k-points may change the gradient by up to a quarter, or by 0.04 × 10²¹ V/m² where it is small.", "Where the asymmetry is near 1, Vzz's sign and axis say little."]}, "run_times": {"this_property": ["Our DFT code, r²SCAN single point with electric field gradients (9 atoms, 3,087 k-points, spin-polarised): 6.8 min on 16 vCPUs (Intel Xeon).", "Our DFT code, r²SCAN single point with electric field gradients on a coarser k-mesh as a check (9 atoms, 1,470 k-points, spin-polarised): 2.3 min on 16 vCPUs (Intel Xeon).", "Our DFT code, r²SCAN single point (9 atoms, 800 k-points, spin-polarised): 79 s on 16 vCPUs (AMD EPYC).", "Together these used 2.8 vCPU-hours."]}}